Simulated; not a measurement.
{"formula": "Rb2NaAsF6", "space_group": "Fm-3m", "property": "effective masses", "method": {"name": "r²SCAN without spin–orbit coupling or phonons, as the bare bands' conductivity masses, averaged over each edge's carriers at 300 K", "program": "The DFT code and BoltzTraP2 26.3.1", "known_error": "We have no test on bands as narrow as its holes', whose masses depend strongly on the functional, and whose real carriers often hop as small polarons, while in our tests the electrons' masses of 12 semiconductors were 8% off HSE06's."}, "notes": ["The distance to the next band is the least at one k-point, among the states within 0.1 eV of the edge.", "The remaining notes are on the crystal's structure and ground state.", "The gap of a halide in r²SCAN is typically 25 to 35% too narrow, by our tests."], "structure": {"cell": {"a": 8.628}, "sites": [["Rb", "8c", 0.25, 0.25, 0.25], ["Na", "4a", 0, 0, 0], ["As", "4b", 0.5, 0.5, 0.5], ["F", "24e", 0.2617, 0, 0]], "relaxed_in": "r²SCAN", "starting_structure": "a calculated one from the Materials Project"}, "values": {"electron_mass_mₑ": 1.4, "electron_density_of_states_mass_mₑ": 4.2, "effective_density_of_conduction_states_at_300_K_per_cm3": 2.2e+20, "conduction_bottom_at": "L", "distance_to_the_next_conduction_band_eV": 0.36, "hole_mass_mₑ": 6.3, "hole_density_of_states_mass_mₑ": 17, "effective_density_of_valence_states_at_300_K_per_cm3": 1.8e+21, "valence_top_at": "W", "distance_to_the_next_valence_band_eV": 2.62}, "ground_state": {"method": "r²SCAN", "program": "dft", "energy_above_hull_meV_per_atom": 47, "magnetic_order": "none"}, "run_times": {"this_property": ["r²SCAN single point with band energies, 3 runs (10 atoms, 4×4×4 k-mesh): from 5 s (bands at 20 k-points) to 20 s (bands at 124 k-points) on 4 vCPUs (Intel Xeon), summing to 32 s.", "r²SCAN single point with band energies, 2 runs (10 atoms, 4×4×4 k-mesh, bands at 320 k-points): 7 s each on 16 vCPUs (Intel Xeon).", "BoltzTraP2, band interpolation and Boltzmann transport (10 atoms, 4 bands, 180 irreducible k-points): 6 s on 4 vCPUs (Intel Xeon).", "Together these used 6.3 vCPU-minutes."]}}